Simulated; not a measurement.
{"formula": "Tl2Pu2TiS6", "space_group": "C2/m", "property": "band gap", "method": {"name": "HSE06, without phonons or spin–orbit coupling", "program": "dft", "known_error": "We have no test on such magnets, and in our tests on four magnetic dioxides of actinides HSE06 missed the measured gap by 0.3 eV on average."}, "notes": ["The least direct gap is taken within one spin.", "Spin–orbit coupling, which is left out, may narrow this gap.", "In our tests on 202 insulators with thallium, it took 0.15 eV off the gap in the median, and up to 1.0.", "HSE06 with spin–orbit coupling isn't set up here for magnets.", "Coordinates of k are in the reciprocal axes of the conventional cell.", "The remaining notes are on the crystal's structure and ground state.", "A partly filled 5f shell has several states in r²SCAN, and a calculation can end in one that is up to 0.1 eV per atom above the lowest, with another gap and another ranking of the magnetic orders.", "r²SCAN puts the filled 5f levels of plutonium too high and the empty ones too low, so the real gap may be much wider than r²SCAN's.", "The ground state's two gaps alone don't show whether spin–orbit coupling has inverted the bands.", "r²SCAN+rVV10 can choose the wrong magnetic order, or give one to a crystal that really has none."], "caution": "The crystal's structure or ground state is in some doubt; see the notes after the results.", "values": {"band_gap_eV": 1.16, "gap_type": "indirect", "valence_top_at": "zone-boundary point k = (0, 0, 0.5)", "conduction_bottom_at": "zone-boundary point k = (0, 1, 0)", "least_direct_gap_eV": 1.47, "least_direct_gap_at": "zone-boundary point k = (0, 0, 0.5)", "band_gap_with_spin_orbit_eV": null}, "structure": {"cell": {"a": 6.824, "b": 11.583, "c": 7.678, "beta": 107.53}, "sites": [["Tl", "4g", 0, 0.1719, 0], ["Pu", "4h", 0, 0.3331, 0.5], ["Ti", "2c", 0, 0, 0.5], ["S", "4i", 0.231, 0, 0.3045], ["S", "8j", 0.219, 0.1505, 0.6937]], "relaxed_in": "r²SCAN+rVV10", "starting_structure": "a calculated one from the Alexandria database"}, "ground_state": {"method": "r²SCAN+rVV10", "program": "dft", "energy_above_hull_meV_per_atom": 53, "band_gap_eV": 0.15, "band_gap_with_spin_orbit_eV": 0.12, "magnetic_order": "ferromagnetic", "kind_of_order_is_decided_in_this_method": false}, "notes_on_the_results": {"notes": ["Both edges belong to the majority spin.", "The remaining notes are on the crystal's structure and ground state.", "The ground state's moments on plutonium are the spins alone, without the orbital moments that spin–orbit coupling brings. The real moments on plutonium, and their order, may be quite different, or they may vanish.", "The magnetic order is undecided, since the lowest states are too close to rank with confidence."]}, "run_times": {"this_property": ["HSE06 single point with band energies, 2 runs (11 atoms, 3×3×3 k-mesh, bands at 6 k-points, spin-polarised): 4.4 to 9.2 min each on 16 vCPUs (Intel Xeon).", "PBEsol+U single point, 2 runs (11 atoms, 12 k-points, spin-polarised): 11 to 30 s each on 4 vCPUs (Intel Xeon).", "PBEsol+U search for the lowest filling of the orbitals (11 atoms, 12 k-points, spin-polarised, light settings): 52 s on 4 vCPUs (Intel Xeon).", "Together these used 3.7 vCPU-hours."]}}